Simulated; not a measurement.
{"film": "amorphous MgSiO₃", "guest": "Sb", "charge": "+1", "method": "Plane-wave PAW DFT in our DFT code, at Γ, in fixed periodic cells with one added atom of the guest. Many starts were proposed by a learned potential, and r²SCAN found every structure here, with a cutoff of 330 eV, coarse grids and a held total spin. Energies are single points at those structures, with a free spin and the program's search for lower electronic states, in r²SCAN, r²SCAN+rVV10 and PBEsol at 570 eV, and in HSE06 and DD-PBE0 at 510 eV. (The cutoffs are smooth, and the program's warnings quote their upper ends, 10% higher.) Another method may prefer another site, spin or path than r²SCAN's. DD-PBE0 is PBE0 with 1/ε∞ of exact exchange, here 0.4. A full shell with a wide gap was tested for a magnetic state only in r²SCAN. There is no spin–orbit coupling, and no thermal or zero-point term. A cell's highest filled and lowest empty Kohn–Sham levels are given where they lie at the guest, shifted for its images, which can put them outside the gap.", "cells": "The film is modelled by 5 periodic cells, with no surface, which were chosen from 8 for a low energy and a wide gap. They were quenched from the melt, with springs to keep hot anions from pairing: 5 by the learned potential NEP89, under 1 GPa, at a median of about 9 K/ps. The learned potential PET-MAD-S 1.6 then annealed each briefly and kept whichever of 210 or more local disturbances lowered it, and r²SCAN+rVV10 relaxed it to zero stress. This record uses 2 of them.", "check_against_measurements": "This film and charge haven't been checked. In the method's main check, which it missed, singly charged ions' barriers in SiO₂ and As₂Se₃ were about a quarter too low. Six looser comparisons were from 56% too low to 31% too high, and four disputed or doubtful measurements were missed by factors of 2 to 9.", "known_errors": "Cells' barriers scatter by a median 21% of their mean. A missed chain leaves a barrier too high, and a missed site too low. Searched twice as hard from another seed, 11 barriers under 2.8 eV moved by a mean of 7% (37% at worst). Higher ones are usually too high: 11 moved by a mean of 12% (39% at worst), mostly downwards. The RPA, at r²SCAN's structures, differed from 113 full shells' barriers by a mean of 4%, and VASP's r²SCAN from 14 barriers by 1%. In cells four times as large, 9 barriers at charge +1 moved by a mean of 1.4%, and 3 other saddles weren't found again. Real films have rarer and deeper traps, and other defects, than a few small cells do.", "film_alone": {"atoms_in_a_cell": {"Mg": 22, "O": 66, "Si": 22}, "density_g_per_cm3": 2.81, "r²SCAN_permittivity_at_Γ_as_a_median_of_three_cells": {"static": 7.14, "optical": 2.53}, "gap_at_Γ_eV": {"r²SCAN": 4.49, "r²SCAN+rVV10": 4.39, "PBEsol": 3.8, "HSE06": 5.57, "DD-PBE0": 7.84}}, "definitions": "A cell's barrier is the highest top on the lowest chain of hops found that takes the guest from its lowest site to a site at least 10 Å away, and counts from the lowest site. The search, in r²SCAN, pulled the guest from the low sites in many directions, ran elastic bands between some of them, converged the saddles that mattered, and relaxed to both sides of each. The other methods were run only at the first site and r²SCAN's one or two highest tops, so they can miss their own highest. It's that atom's own barrier, with no field and no other defect. The charge is the whole cell's, and the barrier has no correction for its images. The film's strain energy is that of its atoms as they stand, with the guest taken away, over the untouched film. Its lasting change compares the last site with the first, each emptied and relaxed. Two of the film's atoms count as bonded up to 0.33 Å over their covalent radii's sum, unless both are Si, Ge, B or P and they share two or more N, O or C neighbours. A bond is listed as broken or made only if their distance also changes by over 0.5 Å, and a metal's contacts with metals, Si or Ge aren't listed.", "this_charge's_mean_energy_over_the_stablest_at_mid-gap_eV": {"r²SCAN": 0.0, "HSE06": 0.27}, "methods_spread_percent_of_r²SCAN's": 9, "methods_agree_on_the_cells'_order": false, "by_cell": {"cell 1": {"search": "4 paths that a learned potential proposed, 222 pulls and 11 bands met 106 sites and 28 converged saddles, in 9,492 force calls, of which the last 4,995 gained little or nothing.", "r²SCAN": {"lowest_site": {"film's_bonds_changed": {"broken": {"Mg–O": 5}, "made": {"Mg–O": 3}}, "neighbours_Å": "O 2.19, O 2.25, O 2.48, Mg 3.29", "guest's_Bader_charge_e": 0.66, "cell's_moment_μB": 0, "highest_filled_level": {"over_the_film's_valence_edge_eV": 1.54, "share_on_the_guest": 0.55}, "lowest_empty_level": {"over_the_film's_valence_edge_eV": 3.23, "share_on_the_guest": 0.53}, "film's_strain_energy_eV": 1.54, "atoms_within_3.6_Å_of_the_guest_xyz": "O -1.72 -0.20 -1.35; O 1.06 -1.80 0.84; O 2.08 1.13 0.74; Mg 2.86 0.27 -0.81; Mg 0.45 -1.78 2.66; Mg 0.51 -0.02 -3.25; Si -2.38 1.17 -2.00; O -1.55 -1.95 2.28; O -2.03 2.51 -1.18; O 1.28 -0.04 3.20; O 0.43 3.13 1.38; O -1.08 -3.10 -1.15; Si 2.17 -2.74 0.13; Mg -2.57 -0.33 2.37; Si 1.97 2.63 1.37"}, "highest_top": {"distance_from_the_lowest_site_Å": 10.5, "film's_bonds_changed_since_then": {"broken": {"Mg–O": 6}, "made": {"Mg–O": 6}}, "neighbours_Å": "O 2.13, O 2.23, O 2.47, Mg 3.13", "guest's_Bader_charge_e": 0.66, "cell's_moment_μB": 0, "highest_filled_level": {"over_the_film's_valence_edge_eV": 2.5, "share_on_the_guest": 0.62}, "film's_strain_energy_eV": 3.25, "atoms_within_3.6_Å_of_the_guest_xyz": "O 1.00 1.46 1.19; O -1.44 1.64 0.46; O 2.29 -0.79 0.50; Si -0.20 2.59 0.99; O 1.05 -2.20 -1.51; O -1.84 -2.18 -0.45; Si 1.94 -2.22 -0.19; Mg 1.88 0.23 2.46; Mg -0.84 -2.18 -2.09; Mg 3.29 0.82 -0.04; Si -3.13 -1.43 0.11; O 1.11 -3.14 0.91; O -3.40 0.02 -0.58; O -2.89 -0.92 1.66; O -0.30 -0.84 -3.38; Mg -2.62 2.01 -1.31"}, "hops": [{"top_eV": 0.42, "neighbours_at_the_top_Å": "O 2.16, O 2.38", "next_site_eV": 0.34, "neighbours_there_Å": "O 2.12, O 2.21, Mg 3.28, Mg 3.30", "guest_moves_Å": 0.5, "film's_largest_move_Å": 1.6, "lesser_sites_passed": 3}, {"top_eV": 2.78, "neighbours_at_the_top_Å": "O 2.19, O 2.22, Mg 2.53", "next_site_eV": 1.12, "neighbours_there_Å": "O 2.13, O 2.27, O 2.52", "guest_moves_Å": 3.6, "film's_largest_move_Å": 3.0, "lesser_sites_passed": 2}, {"top_eV": 1.66, "neighbours_at_the_top_Å": "O 2.15, O 2.44, O 2.61", "next_site_eV": 1.1, "neighbours_there_Å": "O 2.23, O 2.32, O 2.43, Mg 2.87", "guest_moves_Å": 2.5, "film's_largest_move_Å": 3.0, "lesser_sites_passed": 8}, {"top_eV": 2.34, "neighbours_at_the_top_Å": "O 2.09, O 2.48, O 2.52, Si 2.71", "next_site_eV": 1.69, "neighbours_there_Å": "O 2.08, O 2.27", "guest_moves_Å": 4.5, "film's_largest_move_Å": 0.7, "lesser_sites_passed": 4}, {"top_eV": 2.15, "neighbours_at_the_top_Å": "O 2.11, O 2.54", "next_site_eV": 1.73, "neighbours_there_Å": "O 2.16, O 2.22", "guest_moves_Å": 1.5, "film's_largest_move_Å": 0.6}, {"top_eV": 3.25, "neighbours_at_the_top_Å": "O 2.13, O 2.23, O 2.47, Mg 3.13", "next_site_eV": 2.81, "neighbours_there_Å": "O 2.18, O 2.34, O 2.34, Mg 2.83", "guest_moves_Å": 3.4, "film's_largest_move_Å": 1.6}], "film's_bonds_changed_at_the_end": {"broken": {"Mg–O": 5}, "made": {"Mg–O": 6}}, "lasting_change_in_the_film_eV": -0.15}}, "cell 2": {"search": "9 paths that a learned potential proposed, 232 pulls and 8 bands met 145 sites and 34 converged saddles, in 10,271 force calls, of which the last 4,835 gained little or nothing.", "r²SCAN": {"lowest_site": {"film's_bonds_changed": {"broken": {"Mg–O": 7}, "made": {"Mg–O": 8}}, "neighbours_Å": "O 2.12, O 2.18, Mg 2.92", "guest's_Bader_charge_e": 0.66, "cell's_moment_μB": 0, "highest_filled_level": {"over_the_film's_valence_edge_eV": 1.7, "share_on_the_guest": 0.58}, "lowest_empty_level": {"over_the_film's_valence_edge_eV": 3.15, "share_on_the_guest": 0.58}, "film's_strain_energy_eV": 1.43, "atoms_within_3.6_Å_of_the_guest_xyz": "O -0.81 -1.07 1.64; O 1.48 -0.11 1.59; Si 0.70 -1.41 2.22; Mg 0.34 -2.83 -0.65; O 0.89 1.78 -2.41; O -0.66 -0.18 -3.06; O 1.15 -2.77 1.41; O 0.92 -2.25 -2.39; Mg 1.65 1.79 2.45; O -2.32 1.50 2.18"}, "highest_top": {"distance_from_the_lowest_site_Å": 5.5, "film's_bonds_changed_since_then": {"broken": {"Mg–O": 8, "Si–O": 1}, "made": {"Mg–O": 11, "Si–O": 1}}, "neighbours_Å": "O 2.04, O 2.39, O 2.47, O 2.57, Si 2.70", "guest's_Bader_charge_e": 0.86, "cell's_moment_μB": 0, "highest_filled_level": {"over_the_film's_valence_edge_eV": 1.8, "share_on_the_guest": 0.5}, "lowest_empty_level": {"over_the_film's_valence_edge_eV": 3.31, "share_on_the_guest": 0.46}, "film's_strain_energy_eV": 2.7, "atoms_within_3.6_Å_of_the_guest_xyz": "O 1.88 0.23 0.74; O -0.93 -2.02 -0.88; O 0.40 -2.05 1.32; O -1.26 1.67 -1.49; Si 0.02 1.17 -2.43; Si 2.09 1.73 1.34; Si -0.46 -3.07 0.33; O -0.63 -0.23 -3.06; O 1.52 1.72 -2.22; Si -1.80 2.63 -0.25; Si -0.83 -1.77 -2.53; O -2.14 2.07 1.20; O -1.04 -0.55 3.02; Si 0.24 -1.56 2.94; O 0.96 2.33 2.34"}, "hops": [{"top_eV": 0.49, "neighbours_at_the_top_Å": "O 2.02, Mg 3.04", "next_site_eV": 0.32, "neighbours_there_Å": "O 2.16, O 2.21, Mg 2.91", "guest_moves_Å": 0.3, "film's_largest_move_Å": 1.1, "lesser_sites_passed": 2}, {"top_eV": 1.95, "neighbours_at_the_top_Å": "O 2.36, O 2.58", "next_site_eV": 1.24, "neighbours_there_Å": "O 2.17, O 2.27, O 2.39, Mg 2.88", "guest_moves_Å": 2.5, "film's_largest_move_Å": 0.4}, {"top_eV": 2.79, "neighbours_at_the_top_Å": "O 2.10, O 2.12, Mg 2.70", "next_site_eV": 1.72, "neighbours_there_Å": "O 2.09, O 2.21, O 2.33, Mg 2.83", "guest_moves_Å": 2.0, "film's_largest_move_Å": 1.8}, {"top_eV": 2.39, "neighbours_at_the_top_Å": "O 2.13, O 2.19, Mg 3.21", "next_site_eV": 1.41, "neighbours_there_Å": "O 2.17, O 2.18, O 2.57, Mg 2.98", "guest_moves_Å": 1.6, "film's_largest_move_Å": 1.1, "lesser_sites_passed": 1}, {"top_eV": 1.96, "next_site_eV": 0.29, "neighbours_there_Å": "O 2.10, O 2.14, Mg 2.95, Mg 3.07", "guest_moves_Å": 0.7, "film's_largest_move_Å": 1.5, "lesser_sites_passed": 3}, {"neighbours_at_the_top_Å": "O 2.04, O 2.39, O 2.47, O 2.57, Si 2.70", "next_site_eV": 0.77, "neighbours_there_Å": "O 2.17, O 2.19, Mg 2.91", "guest_moves_Å": 9.0, "film's_largest_move_Å": 0.8, "lesser_sites_passed": 4}], "film's_bonds_changed_at_the_end": {"broken": {"Mg–O": 6, "Si–O": 1}, "made": {"Mg–O": 6, "Si–O": 1}}, "lasting_change_in_the_film_eV": 0.75}}}, "doubts": ["Some of these results are doubtful; see the notes after them."], "notes_on_the_results": {"doubts": ["In cell 2 the guest leaves the film damaged, so a lower way probably exists, which may be a collective one."]}, "run_times": ["further relaxations at one charge, in r²SCAN at the searches' cutoff, in our DFT code, 2 runs (111 atoms): 78 to 79 s each on one H100.", "a stretch of the search for hops, in r²SCAN at the searches' cutoff, in our DFT code, 4 runs (111 atoms): 339 to 558 s each on one H100.", "searches for saddles and their ends with a learned potential, and not DFT, 4 runs (111 atoms): 368 to 496 s each on one shared H100.", "saddles from proposed paths, in r²SCAN at the searches' cutoff, in our DFT code, 2 runs (111 atoms): 128 to 219 s each on one H100.", "bands that could complete a lower chain, in r²SCAN at the searches' cutoff, in our DFT code (111 atoms): 60 s on one H100.", "single points in r²SCAN, with the search for lower states, in our DFT code, 8 runs (110 to 111 atoms): 84 to 1,483 s each on 8 vCPUs (AMD EPYC 9755).", "single points in r²SCAN, then r²SCAN+rVV10, then PBEsol, with the search for lower states, in our DFT code, 4 runs (111 atoms): 181 to 377 s each on 8 vCPUs (AMD EPYC 9755).", "single points in HSE06, then DD-PBE0, with the search for lower states, in our DFT code, 4 runs (111 atoms): 29 to 33 s each on one H100.", "relaxations of the film with the guest taken out, in r²SCAN at the searches' cutoff, in our DFT code, 2 runs (110 atoms): 210 to 308 s each on 4 vCPUs (AMD EPYC 9755)."]}